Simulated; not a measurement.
{"formula": "FeCu3Al6", "space_group": "P3m1", "property": "plasma frequency and Fermi velocity", "method": {"name": "r²SCAN", "program": "The DFT code and BoltzTraP2 26.3.1", "known_error": "In our tests on 28 metals, its plasma frequencies missed the measured ones by 13% in the median and were mostly too high, most of all in the magnets Fe and FeSn, at 1.7 and 2.6 times the measured."}, "notes": ["BoltzTraP2 interpolated the bands from 533 irreducible k-points. The sums over the Fermi surface are at 300 K, without spin–orbit coupling, averaged over magnetic domains. The plasma frequency is Drude's, unscreened. All electrons are taken to have one mean free path λ, which isn't calculated. Correlations that make electrons heavier are left out.", "These are the figures of the magnetic order that is given, and can change much with that order.", "The remaining notes are on the crystal's structure and ground state.", "r²SCAN puts the magnetic metals Cr, Fe and Co too low in energy beside many of their compounds, so one that has been made can seem unstable, most of all where that element is among its competing phases.", "r²SCAN can give a metal moments that are too large, or that the real one lacks, and can choose the wrong order."], "values": {"plasma_frequency_eV": 3.5, "rms_fermi_velocity_1e5_m_per_s": 5.26, "resistivity_times_mean_free_path_1e-16_ohm_m2": 23.0, "lowest_plasma_frequency_eV": 1.82, "highest_plasma_frequency_eV": 4.08, "resistivity_times_mean_free_path_along_best_axis_1e-16_ohm_m2": 17.3, "resistivity_times_mean_free_path_along_worst_axis_1e-16_ohm_m2": 67.2}, "structure": {"cell": {"a": 4.082, "c": 9.948}, "sites": [["Fe", "1a", 0, 0, 0], ["Cu", "1a", 0, 0, 0.4963], ["Cu", "1b", "1/3", "2/3", 0.1493], ["Cu", "1b", "1/3", "2/3", 0.6449], ["Al", "1a", 0, 0, 0.2431], ["Al", "1a", 0, 0, 0.7578], ["Al", "1b", "1/3", "2/3", 0.3942], ["Al", "1b", "1/3", "2/3", 0.9002], ["Al", "1c", "2/3", "1/3", 0.0474], ["Al", "1c", "2/3", "1/3", 0.5745]], "relaxed_in": "r²SCAN", "starting_structure": "a calculated one, made by putting other elements into a structure from the Materials Project or the Crystallography Open Database and relaxing it with the learned potential PET-OMat"}, "ground_state": {"method": "r²SCAN", "program": "dft", "energy_above_hull_meV_per_atom": 19, "magnetic_order": "antiferromagnetic"}, "notes_on_the_results": {"notes": ["The plasma frequency is 4.08 eV in the ab plane and 1.82 along c, with a root mean square of 3.50. On their own k-mesh, these sums have 0.24 states per eV and atom at the Fermi level.", "The resistivity times λ is 17.3 × 10⁻¹⁶ Ω m² in the ab plane and 67.2 along c, with a harmonic mean of 23.0."]}, "run_times": {"this_property": ["r²SCAN single point with band energies, 6 runs (20 atoms, 288 k-points, spin-polarised): from 84 s (bands at 80 k-points) to 2.9 min (bands at 320 k-points) on 16 vCPUs (AMD EPYC), summing to 13 min.", "BoltzTraP2, band interpolation and Boltzmann transport, 3 runs (20 atoms, 18 bands): from 6 s (80 irreducible k-points) to 9 s (533 irreducible k-points) on 4 vCPUs (AMD EPYC), summing to 21 s.", "Together these used 3.5 vCPU-hours."]}}